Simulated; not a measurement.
{"formula": "C10H13BrN2O4", "space_group": "P2_1", "property": "Bader charges", "method": {"name": "r²SCAN+rVV10, with Bader's analysis of the density", "program": "our DFT code", "known_error": "In our tests on over 100 crystals, our DFT code's and VASP's mean charges of an element differed by 0.01 e in the median, and by about 0.3 e at most, in perchlorates, where our DFT code's match a calculation with all the electrons."}, "notes": ["Sites are numbered by element in the order of the structure's list, and are given only where an element's atoms differ by 0.05 e or more.", "A Bader charge is not an oxidation state: in a salt it's usually smaller, and in an alloy it also counts how the atoms share the space.", "Our own script averages the atoms' charges, and gives any maximum of the density on a bond between two like atoms of a non-metal or metalloid to those atoms.", "The remaining notes are on the crystal's structure and ground state.", "In a crystal of molecules, the gap in r²SCAN+rVV10 was typically 35 to 45% narrower than by G₀W₀ in our tests."], "values": {"mean_charges_e": {"C": 0.26, "H": 0.18, "O": -0.85, "N": -0.4, "Br": -0.73}, "charges_of_unlike_sites_e": {"C1": -0.01, "C2": 0.02, "C3": 0.32, "C4": -0.01, "C5": 1.69, "C6": 0.0, "C7": -0.02, "C8": 0.22, "C9": -0.01, "C10": 0.38, "H1": 0.11, "H2": 0.49, "H3": 0.48, "H4": 0.07, "H5": 0.06, "H6": 0.48, "H7": 0.08, "H8": 0.08, "H9": 0.1, "H10": 0.05, "H11": 0.1, "H12": 0.13, "H13": 0.08, "O1": -1.23, "O2": -0.5, "O3": -1.16, "O4": -0.5, "N1": -1.14, "N2": 0.35}, "mean_basin_volumes_Å3": {"C": 9.3, "H": 5.5, "O": 16.7, "N": 9.8, "Br": 40.4}}, "structure": {"cell": {"a": 4.772, "b": 8.355, "c": 15.14, "beta": 97.56}, "sites": [["C", "2a", 0.0147, 0, 0.2912], ["C", "2a", 0.0127, 0.5936, 0.5592], ["C", "2a", 0.0668, 0.5911, 0.8688], ["C", "2a", 0.1024, 0.1038, 0.3617], ["C", "2a", 0.0988, 0.7678, 0.8495], ["C", "2a", 0.1379, 0.0115, 0.2054], ["C", "2a", 0.1916, 0.3847, 0.6992], ["C", "2a", 0.2182, 0.4784, 0.5519], ["C", "2a", 0.3107, 0.3733, 0.6209], ["C", "2a", 0.3231, 0.9514, 0.7644], ["H", "2a", 0.052, 0.172, 0.4965], ["H", "2a", 0.1211, 0.5928, 0.0065], ["H", "2a", 0.1304, 0.9621, 0.0373], ["H", "2a", 0.1829, 0.8914, 0.1821], ["H", "2a", 0.1204, 0.994, 0.7311], ["H", "2a", 0.1961, 0.1576, 0.0358], ["H", "2a", 0.2643, 0.1924, 0.3547], ["H", "2a", 0.2601, 0.3046, 0.7543], ["H", "2a", 0.271, 0.5308, 0.8747], ["H", "2a", 0.3364, 0.0785, 0.2147], ["H", "2a", 0.3981, 0.0274, 0.821], ["H", "2a", 0.4713, 0.285, 0.6125], ["H", "2a", 0.4769, 0.9446, 0.7177], ["O", "2a", 0.0456, 0.3716, 0.1238], ["O", "2a", 0.2471, 0.5556, 0.407], ["O", "2a", 0.2918, 0.7889, 0.7951], ["O", "2a", 0.4744, 0.8668, 0.5363], ["N", "2a", 0.0418, 0.0735, 0.0446], ["N", "2a", 0.3385, 0.4664, 0.4687], ["Br", "2a", 0.4974, 0.7677, 0.0533]], "relaxed_in": "r²SCAN+rVV10", "starting_structure": "a measured one from the Crystallography Open Database"}, "ground_state": {"method": "r²SCAN+rVV10", "program": "our DFT code", "energy_above_hull_meV_per_atom": 299, "magnetic_order": "none"}, "notes_on_the_results": {"notes": ["The basins leave out 3% of the cell, where the density is under 0.001 electrons per bohr³.", "The remaining notes are on the crystal's structure and ground state.", "Its volume ends 7% smaller than in the measured structure from which it began. The calculation leaves out thermal and zero-point expansion."]}, "run_times": {"this_property": ["Our DFT code, r²SCAN+rVV10 single point with Bader charges (60 atoms, 72 k-points): 69 s on 16 vCPUs (Intel Xeon)."]}}